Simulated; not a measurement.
{"formula": "Nb2IrAu", "space_group": "P4/mmm", "property": "relaxed structure and formation energy", "method": {"name": "r²SCAN", "program": "our DFT code", "known_error": "On alloys and other crystals with few anions or none in our tests, it missed measured formation enthalpies by 0.05 eV per atom and volumes by 1.5% on average. Its competing phases and elements may have used any of our builds. Put on one zero, their energies agreed within 0.13 meV per atom in nine of ten, but about one magnetic run in fifty ended in another state."}, "notes": ["A learned potential took the relaxation's first steps, and DFT finished it. No distortion of lower symmetry was looked for, except any that an order of spins or orbitals brings, so the crystal may be unstable against one.", "The values with spin–orbit coupling rest on a further run, with no atom moved. All the others leave it out. In our tests on six compounds, our DFT code and VASP differed by 0.01 eV per atom on average in the coupling's effect on the formation energy.", "The hull is built from a list of measured and predicted phases of these elements, in the same method. Most of those were relaxed by a learned potential and then loosely by DFT, which in a few left the potential's cell as it was.", "In our tests the cohesive energies of 22 transition metals missed by 0.4 eV per atom on average, and a compound carries its elements' errors in proportion.", "The states at the Fermi level are averaged over about 0.1 eV.", "The formation energy is relative to bcc Nb, fcc Ir and fcc Au.", "Our list of phases has no other structure of this formula, so none was compared."], "values": {"formation_energy_eV_per_atom": -0.399, "energy_above_hull_meV_per_atom": 8, "cohesive_energy_eV_per_atom": 6.25, "band_gap_eV": 0.0, "states_at_fermi_level_per_eV_per_atom": 0.67, "unenhanced_sommerfeld_coefficient_mJ_per_K2_per_mol_of_atoms": 1.58, "density_g_per_cm3": 14.38, "volume_Å3_per_atom": 16.6, "magnetic_order": "none", "formation_energy_with_spin_orbit_eV_per_atom": -0.417, "band_gap_with_spin_orbit_eV": 0.0, "states_at_fermi_level_with_spin_orbit_per_eV_per_atom": 0.65, "dimensions_of_bonding": 3, "is_polar": false, "nearest_neighbours_Å": {"Nb–Ir": 2.78, "Au–Au": 2.84}, "neighbours": {"Nb": "4 Ir at 2.78 Å, 4 Nb at 2.84 Å and 4 Au at 2.98 Å [cuboctahedron]", "Ir": "8 Nb at 2.78 Å and 4 Ir at 2.84 Å [cuboctahedron]", "Au": "4 Au at 2.84 Å and 8 Nb at 2.98 Å [cuboctahedron]"}, "lowest_mixture_of_other_formulas": [{"formula": "NbAu2", "space_group": "P6/mmm", "share_of_atoms": 0.375, "formation_energy_eV_per_atom": -0.168, "structure_is_from": "the Materials Project"}, {"formula": "NbIr", "space_group": "Cmcm", "share_of_atoms": 0.375, "formation_energy_eV_per_atom": -0.59}, {"formula": "Nb3Ir", "space_group": "Pm-3n", "share_of_atoms": 0.25, "formation_energy_eV_per_atom": -0.487, "structure_is_from": "the Materials Project"}], "energy_above_that_mixture_meV_per_atom": 8}, "structure": {"cell": {"a": 2.838, "c": 8.241}, "sites": [["Nb", "2g", 0, 0, 0.2329], ["Ir", "1c", 0.5, 0.5, 0], ["Au", "1d", 0.5, 0.5, 0.5]], "relaxed_in": "r²SCAN", "before_relaxation": {"source": "a calculated one from the Alexandria database", "space_group": "P4/mmm", "cell": {"a": 2.859, "c": 8.29}, "sites": [["Nb", "2g", 0, 0, 0.2336], ["Ir", "1c", 0.5, 0.5, 0], ["Au", "1d", 0.5, 0.5, 0.5]]}}, "notes_on_the_results": {"notes": ["No lower state came from starting with parallel or opposed spins."]}, "run_times": {"relaxation_and_ground_state": ["The learned potential PET-MAD, first guess at the structure, which DFT may not use (4 atoms): 11 s on 4 vCPUs (AMD EPYC).", "Our DFT code, r²SCAN single point, 11 runs: from 5 s (4 atoms, 576 k-points, light settings) to 19 s (8 atoms, 216 k-points, spin-polarised, light settings) on 4 vCPUs (AMD EPYC), summing to 1.8 min.", "Our DFT code, r²SCAN relaxation (4 atoms, 588 k-points, 7 steps): 14 s on 4 vCPUs (AMD EPYC).", "Our DFT code, r²SCAN relaxation (4 atoms, 3,240 k-points, 5 steps): 11 s on 16 vCPUs (AMD EPYC).", "Our DFT code, r²SCAN single point with band energies (4 atoms, 726 k-points, bands at 288 k-points): 11 s on 4 vCPUs (AMD EPYC).", "Our DFT code, r²SCAN single point with density of states (4 atoms, 2,000 k-points): 16 s on 4 vCPUs (AMD EPYC).", "Our DFT code, r²SCAN+SOC single point with density of states (4 atoms, 2,000 k-points): 12 s on 16 vCPUs (AMD EPYC).", "Together these used 17 vCPU-minutes."]}}